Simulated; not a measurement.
{"formula": "Y12Ni6Pd", "space_group": "Im-3", "property": "Bader charges", "method": {"name": "r²SCAN, with Bader's analysis of the density", "program": "our DFT code", "known_error": "In our tests on over 100 crystals, our DFT code's and VASP's mean charges of an element differed by 0.01 e in the median, and by about 0.3 e at most, in perchlorates, where our DFT code's match a calculation with all the electrons."}, "notes": ["A Bader charge is not an oxidation state: in a salt it's usually smaller, and in an alloy it also counts how the atoms share the space.", "Our own script averages the atoms' charges, and gives any maximum of the density on a bond between two like atoms of a non-metal or metalloid to those atoms.", "Electrons between the atoms, as in an electride, count as an atom's unless the density has a maximum there."], "caution": "The crystal's structure or ground state is in some doubt; see the notes after the results.", "structure": {"cell": {"a": 9.64}, "sites": [["Y", "24g", 0, 0.1865, 0.3008], ["Ni", "12e", 0.1227, 0, 0.5], ["Pd", "2a", 0, 0, 0]], "relaxed_in": "r²SCAN", "starting_structure": "a calculated one from the Alexandria database"}, "values": {"mean_charges_e": {"Y": 1.23, "Ni": -1.82, "Pd": -2.5}, "mean_basin_volumes_Å3": {"Y": 20.0, "Ni": 25.4, "Pd": 42.2}, "electrons_outside_the_atoms_per_formula_unit": 1.36}, "ground_state": {"method": "r²SCAN", "program": "our DFT code", "energy_above_hull_meV_per_atom": 39, "magnetic_order": "ferromagnetic", "kind_of_order_is_decided_in_this_method": false}, "notes_on_the_results": {"notes": ["The density has maxima away from the nuclei, whose 1.36 electrons per formula unit belong to no atom.", "The basins leave out 3% of the cell, where the density is under 0.001 electrons per bohr³ or belongs to no atom.", "The remaining notes are on the crystal's structure and ground state.", "The magnetic order is undecided, since the lowest states are too close to rank with confidence. DFT often gives a metal weak moments that the real one lacks, so this one's may not be real."]}, "run_times": {"this_property": ["Our DFT code, r²SCAN single point with Bader charges (19 atoms, 6×6×6 k-mesh, spin-polarised): 75 s on 16 vCPUs (Intel Xeon)."]}}